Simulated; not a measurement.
{"formula": "SrCa3Te4", "space_group": "Cmmm", "property": "point defect", "of": {"defect": "interstitial Sr"}, "method": {"name": "r²SCAN+rVV10 supercell at one k-point, searched from several starting structures in PBEsol, corrected for its size, and set against HSE06's band edges", "program": "VASP 6.6.1, with our DFT code for the band edges and the permittivity, and pydefect 0.10.1 for the correction"}, "notes": ["Charges from +2 to 0 were calculated, in a supercell of 48 atoms whose images lie 12.0 Å apart. There, at one mean-value k-point, away from Γ, VASP relaxed eleven defect structures with PBEsol, and then, with r²SCAN+rVV10, the best at each charge that the defect held. A relaxation stops, often at its first step in the second functional, once it is predicted to gain under 4 meV more in the first or 8 meV in the second, and that gain is counted. One that runs out of steps may have up to 50 meV left. The size correction (after Kumagai and Oba) uses a static permittivity of 11.2.", "Only its likeliest places were calculated, so a lower one may have been missed. Only the nearest neighbours are listed, so longer bonds may be left out.", "The remaining notes are on the crystal's structure and ground state.", "The gap in r²SCAN+rVV10 is typically 20 to 30% too narrow, by our tests.", "With spin–orbit coupling a gap in r²SCAN+rVV10 is usually too narrow, so it needn't be nearer the real one than the gap without."], "structure": {"cell": {"a": 9.095, "b": 12.858, "c": 4.545}, "sites": [["Sr", "2a", 0, 0, 0], ["Ca", "2b", 0.5, 0, 0], ["Ca", "4f", 0.25, 0.25, 0.5], ["Te", "4h", 0.2586, 0, 0.5], ["Te", "4i", 0, 0.2543, 0]], "relaxed_in": "r²SCAN+rVV10", "starting_structure": "a calculated one from the Alexandria database"}, "values": {"host_band_gap_eV": 2.31, "stable_charges": [2, 1, 0], "further_charges_may_be_stable": true, "transition_levels": [{"charges": "+2/+1", "above_valence_band_eV": 2.14, "below_conduction_band_eV": 0.17, "kind": "shallow donor"}, {"charges": "+1/0", "above_valence_band_eV": 2.27, "below_conduction_band_eV": 0.04, "kind": "shallow donor"}], "formation_energy_with_fermi_level_at_valence_band_top_eV": {"+2": -0.69, "+1": 1.46, "0": 3.73}, "formation_energy_with_fermi_level_in_mid_gap_eV": 1.63, "growth_for_these_energies": {"favours_the_defect": "most", "chemical_potentials_from_elements_at_0_K_eV": {"Sr": -0.23}, "in_equilibrium_with": ["the phases into which the crystal would decompose, in its place", "elemental Ca", "solid CaTe from the Materials Project", "solid SrTe from the Materials Project"]}, "opposite_growth": {"chemical_potentials_from_elements_at_0_K_eV": {"Sr": -4.08}, "in_equilibrium_with": ["the phases into which the crystal would decompose, in its place", "elemental Te", "solid SrTe from the Materials Project"], "adds_to_formation_energy_eV": 3.85}}, "ground_state": {"method": "r²SCAN+rVV10", "program": "our DFT code", "energy_above_hull_meV_per_atom": 9, "magnetic_order": "none"}, "notes_on_the_results": {"notes": ["Aligned by the mean electrostatic potential, HSE06's valence-band top lies 0.24 eV below r²SCAN+rVV10's, and its conduction-band bottom 0.16 eV above r²SCAN+rVV10's, whose gap is 1.91 eV with the supercell's settings. These values leave out spin–orbit coupling, which narrows the ground state's gap by 0.27 eV. Unless it is said below, a deep level stays put while those edges move, so its depth changes by that edge's shift.", "The level (+2/+1) is shallow: no deeper state of its electron was found by a search that began in PBEsol, and a hydrogen-like model with a calculated band mass of 0.39 free-electron masses binds it by roughly 0.17 eV. The level (+1/0) is shallow: no deeper state of its electron was found by a search that began in PBEsol, and a hydrogen-like model with a calculated band mass of 0.39 free-electron masses binds it by roughly 0.042 eV.", "At a charge of +2, it has 6 Te at 3.12 to 3.70 Å and 1 Ca at 3.26 Å, and one Ca atom has moved 2.8 Å away from it.", "These energies put the crystal 9 meV per atom above its competing phases of other formulas, which is within the functional's error, so it is taken as level with them, which narrows the chemical potentials' range or fixes them. From its element at 0 K, whatever else that would form, it costs 0.23 eV less.", "No run was made at a negative charge, since the search stops where PBEsol shows no level of the defect's own for more electrons, so such a state isn't ruled out. At a charge of +2, four of the structures began with this Sr exchanged with a nearby Ca. Low-lying results were relaxed at neighbouring charges too. The promising ones were relaxed with r²SCAN+rVV10 too, and were to count only where they lay over 0.05 eV below the best other structure. In VASP's runs with r²SCAN+rVV10, those led to a lower structure than the rest of the search did, by 1.00 eV at +2. At +2 this Sr has taken the place of one Ca, and lies 0.48 Å from that site. So the defect is there really Sr on Ca's site, with an interstitial Ca 3.26 Å away. At +2 that Ca has 4 Te at 2.83 to 2.86 Å, 3 Ca at 3.26 Å and 1 Sr at 3.26 Å. No barrier between the forms was calculated, so a higher one may persist, with other levels. With a shallow or a trapped carrier, the defect keeps the form that it has at the charge which binds that carrier. The distortions that might trap a carrier at +2 were sought only on the Sr and the atoms nearest it, which needn't include the displaced Ca. Once this Sr has the site of one Ca, and that atom lies about 5.0 Å away or more, the two are taken as separate defects, and aren't counted here. Those may together cost less.", "Where this defect's charge is +2, an atom has left its site, or a carrier lies some way off, so the defect has no clear centre. The size correction's point charge is then put at whichever of several places, among the defect's parts, makes the correction largest. One point charge describes so extended a defect only roughly, so that energy and its levels are less sure.", "With the Fermi level less than 0.34 eV above the valence-band top its energy is below zero, so it would form until it had pushed the Fermi level back."], "on_the_method": {"known_error": "This sort of defect wasn't checked systematically, but donors' levels deeper than 0.1 eV were 0.4 eV from measured ones on average, and anion vacancies' 0.6 eV; formation energies were 0.5 eV off for Schottky and Frenkel pairs, nearly all in halides, and a like calculation of neutral oxygen vacancies was 0.8 eV off."}}, "run_times": {"this_property": ["Our DFT code, r²SCAN single point, 2 runs (8 atoms): 9 s (32 k-points) and 18 s (128 k-points) on 4 vCPUs (AMD EPYC).", "Our DFT code, r²SCAN single point with band energies, 2 runs (8 atoms, 32 k-points): 10 s (bands at 15 k-points) and 16 s (bands at 63 k-points) on 4 vCPUs (AMD EPYC).", "Our DFT code, HSE06 single point with band energies (8 atoms, 45 k-points, bands at 1 k-point): 47 s on 16 vCPUs (Intel Xeon).", "Our DFT code, r²SCAN single point with band energies (8 atoms, 105 k-points, bands at 4 k-points): 10 s on 4 vCPUs (Intel Xeon).", "Our DFT code, r²SCAN DFPT Γ-point phonons, permittivity and Born charges with their ground state (8 atoms, 54 k-points, further k-points of its own for the field's response): 1.9 min on 16 vCPUs (Intel Xeon).", "pydefect, finite-size charge corrections, 11 runs: 1 to 5 s each on 4 vCPUs, summing to 28 s.", "Its runs, timed or not, include those on the perfect crystal, and any on an element, but not those behind its hull of competing phases."]}}